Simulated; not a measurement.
{"formula": "TaWMo", "space_group": "Fmm2", "property": "plasma frequency and Fermi velocity", "method": {"name": "r²SCAN", "program": "The DFT code and BoltzTraP2 26.3.1", "known_error": "In our tests on 28 metals, its plasma frequencies missed the measured ones by 13% in the median and were mostly too high, most of all in the magnets Fe and FeSn, at 1.7 and 2.6 times the measured."}, "notes": ["BoltzTraP2 interpolated the bands from 711 irreducible k-points. The sums over the Fermi surface are at 300 K, without spin–orbit coupling. The plasma frequency is Drude's, unscreened. All electrons are taken to have one mean free path λ, which isn't calculated. Correlations that make electrons heavier are left out."], "caution": "The crystal's structure or ground state is in some doubt; see the notes after the results.", "structure": {"cell": {"a": 3.195, "b": 4.571, "c": 13.476}, "sites": [["Ta", "4a", 0, 0, 0], ["W", "4a", 0, 0, 0.3303], ["Mo", "4a", 0, 0, 0.6688]], "relaxed_in": "r²SCAN", "starting_structure": "a calculated one from the Materials Project"}, "values": {"plasma_frequency_eV": 7.11, "rms_fermi_velocity_1e5_m_per_s": 8.31, "resistivity_times_mean_free_path_1e-16_ohm_m2": 8.66, "lowest_plasma_frequency_eV": 6.71, "highest_plasma_frequency_eV": 7.4, "resistivity_times_mean_free_path_along_best_axis_1e-16_ohm_m2": 8.08, "resistivity_times_mean_free_path_along_worst_axis_1e-16_ohm_m2": 10.0}, "ground_state": {"method": "r²SCAN", "program": "dft", "energy_above_hull_meV_per_atom": 83, "magnetic_order": "none"}, "notes_on_the_results": {"notes": ["The plasma frequency is 7.40 eV along a, 7.22 along b and 6.71 along c, with a root mean square of 7.11. On their own k-mesh, these sums have 0.46 states per eV and atom at the Fermi level.", "The resistivity times λ is 8.08 × 10⁻¹⁶ Ω m² along a, 8.15 along b and 10.0 along c, with a harmonic mean of 8.66.", "The remaining notes are on the crystal's structure and ground state.", "Another structure of this formula, one from Alexandria in space group I4mm, lies 76 meV per atom below the crystal."]}, "run_times": {"this_property": ["r²SCAN single point with band energies, 3 runs (3 atoms, 945 k-points): from 21 s (bands at 264 k-points) to 33 s (bands at 711 k-points) on 4 vCPUs (Intel Xeon), summing to 80 s.", "BoltzTraP2, band interpolation and Boltzmann transport, 2 runs (3 atoms, 5 bands): 8 s (264 irreducible k-points) and 16 s (711 irreducible k-points) on 4 vCPUs (AMD EPYC).", "Together these used 6.9 vCPU-minutes."]}}